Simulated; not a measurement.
{"formula": "LiPu3Br8", "space_group": "R-3m", "property": "magnetic ground state among collinear orders", "method": {"name": "r²SCAN+rVV10", "program": "dft", "known_error": "On compounds of Ce, Yb and the actinides in our tests, it told rightly whether a magnet has a net moment or is an antiferromagnet in 29 of 41, and gave moments to 30 of 43 that have no magnetic order."}, "notes": ["The moments are spins alone, and a site's is that within a sphere whose radius is about 0.4 of its atom's shortest bond.", "A label such as Br1 counts that element's sites, in the structure's order.", "The values with spin–orbit coupling rest on a further run, with no atom moved and the spins started along c. All the others leave it out. A small change in an actinide's spin doesn't show that the coupling matters little.", "The polarisation is averaged over about 0.1 eV.", "A partly filled 5f shell has several states in r²SCAN, and a calculation can end in one that is up to 0.1 eV per atom above the lowest, with another gap and another ranking of the magnetic orders. In our tests, r²SCAN's volumes for metals with moments on plutonium ran from 6% too small to 10% too large. In our tests, r²SCAN put plutonium's dihalides, Pu₂Cl₅ and Pu₂Br₅ 50 to 150 meV per atom below mixtures of the metal and the trihalide. That is doubtful, since a study of the phase diagram of Pu and PuCl₃ found no lower chloride (Los Alamos report LADC-5728).", "The moments on plutonium are the spins alone, without the orbital moment, which opposes the spin and is usually as large or larger. The real moments on plutonium, and their order, may be quite different, and in many such metals they vanish. With five 5f electrons plutonium's real moment is about 1 μB at most, and with six it is zero, so a larger spin here doesn't mean a larger real moment.", "Without a U, r²SCAN+rVV10 can turn an insulating oxide or halide with moments into a metal.", "r²SCAN+rVV10 can give a metal moments that are too large, or that the real one lacks, and can choose the wrong order."], "caution": "Some of these results are doubtful; see the notes after them.", "values": {"magnetic_order": "ferromagnetic", "kind_of_order_is_decided_in_this_method": false, "net_moment_μB_per_formula_unit": 17.0, "magnetisation_T": 0.51, "site_moments_μB": {"Pu": 5.28, "Br1": -0.03}, "spin_polarisation_at_fermi_level_percent": 100, "whole_band_gap_of_the_insulating_spin_eV": 4.87, "with_spin_orbit": {"sizes_of_spin_moments_μB": {"Pu": 5.12}, "net_spin_moment_μB_per_formula_unit": 16.58}, "without_it_on_the_same_k_points": {"sizes_of_spin_moments_μB": {"Pu": 5.28}, "net_spin_moment_μB_per_formula_unit": 17.0}, "list_of_orders": [{"order": "parallel spins", "energy_meV_per_magnetic_atom": 0}, {"order": "spins opposed in none of the Pu–Pu pairs at 4.26 Å and all at 6.65 Å", "energy_meV_per_magnetic_atom": 1.0}, {"order": "spins opposed in 1/3 of the Pu–Pu pairs at 4.26 Å and 2/3 at 6.65 Å", "energy_meV_per_magnetic_atom": 26}, {"order": "spins opposed in 1/3 of the Pu–Pu pairs at 4.26 Å and 1/6 at 6.65 Å", "energy_meV_per_magnetic_atom": 34}]}, "structure": {"cell": {"a": 8.524, "c": 18.55}, "sites": [["Li", "3a", 0, 0, 0], ["Pu", "9e", 0.5, 0, 0], ["Br", "6c", 0, 0, 0.2444], ["Br", "18h", 0.159, 0.841, 0.0829]], "relaxed_in": "r²SCAN+rVV10", "starting_structure": "a calculated one from the Alexandria database"}, "ground_state": {"method": "r²SCAN+rVV10", "program": "dft", "energy_above_hull_meV_per_atom": 36}, "notes_on_the_results": {"notes": ["By their coarse meshes of k-points, the list's energies can be several meV off.", "The magnetic order is undecided, since the lowest states are too close to rank with confidence. One of them has opposed spins and no net moment, and the values are for another.", "This is the lowest state found from 13 collinear starts. The list's distances and energies, per Pu, are from rougher runs with fewer k-points, on the structure relaxed from parallel spins. With the full k-points, and relaxed only where that promised a gain, the best other state lies 1.0 meV per Pu higher. The list leaves out further states, from +38 up.", "It is a half-metal, with its gap in the minority spin. DFT can miss strong correlation in the 5f bands of plutonium, so the real states at the Fermi level may be quite different.", "Spin–orbit coupling takes the ground state's density of states at the Fermi level from 0.47 to 0.59 per eV per atom."]}}